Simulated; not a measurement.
{"title": "Electromigration: the electrons' wind on dissolved In as it jumps into a vacancy of Ta", "method": "Plane-wave PAW DFT, at 570 eV with a Fermi–Dirac smearing of 0.1 eV and no spin–orbit coupling, in a cell of 64 sites at the cold lattice. r²SCAN relaxed this named jump's ends, from shaken starts, and its path, by a nudged elastic band of five images, and searched its start and top for lower electronic states. Other routes through the crystal weren't searched here. On a spline through that band, and with no further relaxation, 11 images (half of them by symmetry) gave self-consistent Hamiltonians on 5×5×5 k-points, which the program projected on s, p and d orbitals on 2×2×2. The highest energy is that of a parabola through the top three. The wind is from our own script, and not from that program. It sets each Hamiltonian into the infinite crystal, solves for the scattered waves at the Fermi level (broadened by 0.06 eV) to all orders, fills them as a current would with one relaxation time for all, and sums their work on the atom and its yielding neighbours. Between images it interpolates the Hamiltonians by a cubic, and takes more points of that wherever the force peaks. PBEsol, RPBE and LAK take the same path, scaled to each one's own volume of the crystal, and start from the same spin state. This is a jump in the bulk, whereas atoms in a thin line mostly move along its boundaries and faces. LAK's energies aren't given.", "our tests": "From cells of 64 sites to ones of 108 or 125, r²SCAN's K changed by 1 to 11% for the own atoms of Al, Cu and Mo, by 9 µΩ·cm (over half of a value near zero) for Rh's, and by 40% for Ni in NiAl. From about 100 sites to twice as many, it changed by 7% for that jump and by 4% for one of Al in CuAl2. Twice as many images changed it by 2% or less for Mn in Cu and Nb in Al3Nb, by 3 and 12 µΩ·cm (17% and nearly all, of values near zero) for Ir in IrAl and Rh in RhSi, and by 6 to 48% for Co in Cu, Rh, Ir, W and Co2Si, whose electronic state seems to switch on the way. A band of 11 images changed it by at most 5% in five crooked jumps, and twice the broadening raised Mo's by 11%. On unrelaxed jumps in PBEsol, a rough second route through the program's own linear response gave the force at the top within about 15% in Cu and Al and 35% in Mo. The single relaxation time is untested, and matters most where electrons and holes nearly cancel.", "lab check": "This method missed its lab check. Against 14 firmly measured effective charges times resistivities, nearly all in noble or simple metals, the main method had the wrong sign in 1 (sodium, whose cold cell distorted), and erred by a factor of 1.7 on average, with a wrong sign counted as tenfold. Against 14 less certain ones it had the wrong sign in 4, and the factor was 3.3. In transition metals its sign was wrong in 3 of 4. Most measurements include the direct force, and laboratories differ severalfold. We found none for Ru, Mo, Rh, Ir, W or a compound.", "host": {"formula": "Ta", "structure": "bcc", "space group": "Im-3m (229)", "a, b and c in r²SCAN, Å": [3.305, 3.305, 3.305]}, "jump": {"sites": "from the Ta site to another", "length, Å": 2.86, "in units of a, b and c": [0.5, 0.5, 0.5]}, "result": {"about": "K is the current's work over the whole jump, divided by the jump's length, the charge e and the current density. It's negative where the atom is pushed along the electrons' flow, towards the anode, and K over the metal's resistivity is the wind's part of this jump's effective charge Z*. The field's direct force isn't in it. An element's measured Z* combines all the jumps that carry it through the crystal, and a solute's also has the flow of vacancies around it.", "the wind's coefficient K, in µΩ·cm, for a current along the jump": {"r²SCAN": 82, "PBEsol": 87, "RPBE": 85, "LAK": 62}, "K with the Fermi level 0.05 eV lower and higher, in r²SCAN": [83, 81], "direction": "As calculated, with the current along the jump, the wind pushes it against the electrons' flow in each method, and their range is 32% of their mean. K's real sign may be the opposite, since this method often had the wrong sign against the few, uncertain measurements in transition metals.", "the size of its mean force at 10 MA/cm², in r²SCAN, eV/µm": 0.082, "the highest energy over the start, with no current, eV": {"r²SCAN": 0.82, "PBEsol": 0.72, "RPBE": 0.64}, "rates": {"about": "The common logarithm of (kT/h) exp(−E/kT), per second, for this jump once the vacancy is there, with the highest energy as E. The prefactor is assumed, so it may be a power of ten or two off. In our tests, larger cells changed such barriers by up to 7%, or by up to about 2.5 powers of ten at 105 °C.", "105 °C": {"r²SCAN": 2.0, "PBEsol": 3.3, "RPBE": 4.4}, "400 °C": {"r²SCAN": 7.0, "PBEsol": 7.8, "RPBE": 8.4}}}, "along the path, in r²SCAN": {"the atom's progress along the jump at each image, Å": [0.07, 0.31, 0.57, 0.85, 1.14, 1.43, 1.72, 2.01, 2.29, 2.55, 2.79], "energy at each image, eV": [0.0, 0.11, 0.34, 0.58, 0.76, 0.82, 0.76, 0.58, 0.34, 0.11, 0.0], "K in each stretch between images, µΩ·cm": [112, 110, 94, 69, 52, 52, 69, 94, 111, 112], "its nearest atoms in r²SCAN, Å": {"at the start": ["5 Ta at 2.94", "1 Ta at 2.95", "1 Ta at 3.07", "1 Ta at 3.20", "2 Ta at 3.21", "1 Ta at 3.35", "2 Ta at 3.36"], "at the top": ["4 Ta at 2.85", "2 Ta at 2.86"]}, "the whole defect's resistivity, µΩ·cm per at.%": {"by our script, with Ziman's formula, along the jump": {"at the start": 10.4, "at the middle image": 9.89}, "at the start, as a mean over directions": {"by that formula": 10.6, "by the program's own solver, in r²SCAN": 10.6}}}, "series": ["The electrons' wind on dissolved In in conductors for wiring", "The electrons' wind on atoms that jump 2.86 Å into a vacancy of Ta"], "structures, in r²SCAN": {"crystal": {"primitive vectors, Å": [[-1.6527, 1.6527, 1.6527], [1.6527, -1.6527, 1.6527], [1.6527, 1.6527, -1.6527]], "atoms, Å": ["Ta 0 0 0"], "supercell, in primitive vectors": [[4, 0, 0], [0, 4, 0], [0, 0, 4]]}, "the jump's two sites, Å": [[0.0, 0.0, 0.0], [1.6527, 1.6527, 1.6527]], "the atom and its nearest at the start, from its first site": ["In 0.042 0.041 0.04", "Ta 1.684 1.68 -1.759", "Ta -1.763 1.681 1.681", "Ta 1.684 -1.76 1.683", "Ta -1.683 -1.683 1.689", "Ta 1.691 -1.684 -1.685", "Ta -1.685 1.691 -1.686", "Ta -1.731 -1.735 -1.731", "Ta 0.08 3.245 0.078", "Ta 0.08 0.084 3.246", "Ta 3.251 0.079 0.077", "Ta -0.02 -0.022 -3.312", "Ta -0.02 -3.313 -0.019", "Ta -3.315 -0.022 -0.022", "Ta 3.248 0.054 3.248", "Ta 0.051 3.248 3.247", "Ta 3.251 3.25 0.049"], "the atom and its nearest at the top, from its first site": ["In 0.826 0.826 0.826", "Ta 1.651 1.648 -1.778", "Ta 0.002 0.005 3.431", "Ta 1.655 -1.777 1.654", "Ta 3.432 0.001 0.001", "Ta -1.779 1.652 1.652", "Ta -0.003 3.43 -0.001", "Ta -1.574 -1.574 1.59", "Ta -1.574 1.588 -1.574", "Ta 3.226 0.065 3.227", "Ta 3.227 3.227 0.062", "Ta 0.063 3.226 3.228", "Ta 1.59 -1.574 -1.575", "Ta 3.258 3.259 3.256", "Ta -1.606 -1.606 -1.603", "Ta 1.647 5.026 1.647", "Ta 0.006 -3.373 0.006", "Ta -3.375 0.005 0.004", "Ta 5.028 1.648 1.648", "Ta 0.004 0.004 -3.376", "Ta 1.648 1.649 5.029"]}, "run_times": ["r²SCAN relaxation of the perfect crystal (1 atoms): 8 s on 8 vCPUs (AMD EPYC).", "r²SCAN relaxations and nudged elastic band in the DFT code, in which at least one calculation stopped for want of memory (63 atoms): 4,709 s on 16 vCPUs (Intel Xeon 6975P-C).", "r²SCAN relaxations and nudged elastic band in the DFT code (63 atoms): 198 s on one H100.", "r²SCAN single points along a jump, with their models in local orbitals, in the DFT code (63 atoms): 1,899 s on 16 vCPUs (Intel Xeon 6975P-C).", "PBEsol stresses of the perfect crystal, for its volume, in the DFT code (1 atoms): 8 s on 8 vCPUs (AMD EPYC).", "PBEsol single points along a jump, with their models in local orbitals, in the DFT code (63 atoms): 1,225 s on 16 vCPUs (AMD EPYC).", "RPBE stresses of the perfect crystal, for its volume, in the DFT code (1 atoms): 8 s on 8 vCPUs (AMD EPYC).", "RPBE single points along a jump, with their models in local orbitals, in the DFT code (63 atoms): 1,065 s on 16 vCPUs (AMD EPYC).", "LAK stresses of the perfect crystal, for its volume, in the DFT code (1 atoms): 8 s on 8 vCPUs (AMD EPYC).", "LAK single points along a jump, with their models in local orbitals, in the DFT code (63 atoms): 2,779 s on 16 vCPUs (Intel Xeon).", "r²SCAN residual resistivity in the DFT code (63 atoms): 239 s on 16 vCPUs (AMD EPYC)."]}